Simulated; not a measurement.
{"formula": "YPS4", "space_group": "I4_1/acd", "property": "point defect", "of": {"defect": "Cl on S's site", "site": ["S", "32g", 0.0882, 0.1133, 0.0034]}, "method": {"name": "HSE06 supercell at one k-point, with the atoms held where r²SCAN left them after a search in PBEsol, and corrected for its size", "program": "VASP 6.6.1, with our DFT code for the band gap and the permittivities, and pydefect 0.10.1 for the correction"}, "notes": ["Charges from +1 to −1 were calculated, in a supercell of 48 atoms whose images lie 10.7 Å apart. There, at one mean-value k-point, away from Γ, VASP relaxed eleven defect structures with PBEsol, and then, with r²SCAN, the best at each charge that the defect held. A relaxation stops, often at its first step in the second functional, once it is predicted to gain under 4 meV more in the first or 8 meV in the second, and that gain is counted. One that runs out of steps may have up to 50 meV left. The size correction (after Kumagai and Oba) uses a static permittivity of 10.3 to 11.8 by axis. Of two sites it is on the one that is lowest at a charge of +1, by 0.12 eV in PBEsol. Its other charges were started only there, and on another site its levels may differ.", "Only the nearest neighbours are listed, so longer bonds may be left out.", "The remaining notes are on the crystal's structure and ground state.", "The gap in r²SCAN is typically 20 to 30% too narrow, by our tests."], "caution": "Some of these results are doubtful; see the notes after them.", "values": {"host_band_gap_eV": 3.21, "stable_charges": [1, -1], "further_charges_may_be_stable": true, "transition_levels": [{"charges": "+1/-1", "above_valence_band_eV": 1.85, "below_conduction_band_eV": 1.36}]}, "structure": {"origin_choice": 2, "cell": {"a": 10.74, "c": 19.095}, "sites": [["Y", "8a", 0, 0.25, 0.375], ["Y", "8b", 0, 0.25, 0.125], ["P", "16e", 0.0377, 0, 0.25], ["S", "32g", 0.0661, 0.0043, 0.8391], ["S", "32g", 0.0882, 0.1133, 0.0034]], "relaxed_in": "r²SCAN", "starting_structure": "a measured one from the Crystallography Open Database"}, "ground_state": {"method": "r²SCAN", "program": "our DFT code", "energy_above_hull_meV_per_atom": 0, "magnetic_order": "none"}, "notes_on_the_results": {"notes": ["VASP then ran HSE06 on three of the defect's structures and on the perfect cell, with the atoms held. Those are the states that were stable in r²SCAN or might become so, and the hybrid hasn't tested any other charge. The valence-band top is the perfect cell's highest level, moved by r²SCAN's step from its k-point to the true top, and the gap of 3.2 eV is HSE06's by our DFT code.", "As the Fermi level rises through the gap, the defect's charge goes from +1 to −1. (+1/−1) lies 1.85 eV above the valence-band top and 1.36 eV below the conduction-band bottom. It takes more than one electron at once, but there the charge 0 lies 0.10 eV higher, so near that a negative U isn't shown.", "Counting from the valence-band top, the study from r²SCAN's energies, in the same gap, has (+1/−1) at 1.84 eV.", "At a charge of +1, it has 1 P at 2.12 Å, where S had 1 P at 2.04 Å and 1 Y at 2.91 Å (of which 1 Y is now 3.22 Å away). At a charge of −1, it has 2 Y at 2.68 to 2.72 Å, 1 P at 2.79 Å and 2 S at 2.96 to 3.18 Å, where S had 1 P at 2.04 Å, 1 Y at 2.91 Å and 1 S at 3.09 Å, and lies 0.8 Å off the site, and one P atom has moved 0.7 Å off its site.", "HSE06 often makes so wide a gap too narrow, by a few tenths of an eV or, in the widest, by over 2 eV, so levels may lie further from one edge or both than is given, and one just inside the true gap may be missed.", "The remaining notes are on the crystal's structure and ground state.", "Only estimates put some other structures of this formula higher, so one may still be lower. They rest on stored DFT results in our DFT code's r²SCAN+rVV10, shifted by a fit to the scale of our DFT code's r²SCAN. Only the shift depends on structures that a learned potential relaxed."], "on_the_method": {"known_error": "Twenty donors' levels were 0.13 eV from measured ones on average, but the eight deeper than 0.1 eV were 0.3 off and the worst 1.2."}}, "run_times": {"this_property": ["Our DFT code, r²SCAN single point (48 atoms, 16 k-points): 24 s on 4 vCPUs (Intel Xeon).", "Our DFT code, HSE06 single point with band energies (48 atoms, 2×2×2 k-mesh, bands at 2 k-points): 3.5 min on 32 vCPUs (Intel Xeon).", "Our DFT code, r²SCAN single point with band energies (48 atoms, 16 k-points, bands at 4 k-points): 15 s on 16 vCPUs (Intel Xeon).", "Our DFT code, r²SCAN DFPT Γ-point phonons, permittivity and Born charges with their ground state (48 atoms, 16 k-points, further k-points of its own for the field's response): 2.5 min on 16 vCPUs (AMD EPYC).", "pydefect, finite-size charge corrections, 12 runs: 1 to 4 s each on 4 vCPUs (AMD EPYC), summing to 32 s.", "Its runs, timed or not, include those on the perfect crystal, and the semilocal search for the defect's structures."]}}